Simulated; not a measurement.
{"formula": "Ni2PdSb6", "space_group": "P-31m", "property": "electric field gradients and quadrupole couplings", "method": {"name": "r²SCAN", "program": "our DFT code", "known_error": "In our tests on 74 crystals, 83 quadrupole couplings of various elements lay typically 10% from the measured ones, and within 25% four times in five, though small ones can be far off."}, "notes": ["The gradients are for atoms at rest. Vzz is the tensor's principal value of largest size. A coupling is the size of eQVzz/h, for the isotope's tabulated quadrupole moment Q (Stone, IAEA, INDC(NDS)-0833, 2021).", "Spin–orbit coupling is left out, which can move the gradients at and beside Sb. In our tests it moved some heavy elements' by next to nothing, and Bi's in Bi₂Se₃ by over half.", "The gradient at Pd is what is left of large parts that cancel. In our repeats of gradients over 0.3 × 10²¹ V/m² that passed our other checks, our DFT code's and VASP's sizes differed by over a quarter at 3 of 36 sites of Pd and 12 of 55 of Pt.", "The gradient at Ni is less sure than the known error says. In our repeats of gradients over 0.3 × 10²¹ V/m² that passed our other checks, our DFT code's and VASP's sizes differed by over a quarter at 17 of 48 sites of Ni and 12 of 44 of Ir, against 4% of all others."], "caution": "Some of these results are doubtful; see the notes after them.", "structure": {"cell": {"a": 6.706, "c": 5.11}, "sites": [["Ni", "2c", "1/3", "2/3", 0], ["Pd", "1b", 0, 0, 0.5], ["Sb", "6k", 0.363, 0, 0.2648]], "relaxed_in": "r²SCAN", "starting_structure": "a calculated one from the Alexandria database"}, "values": {"sites": {"Ni": {"Vzz_1e21_V_per_m2": 0.24, "asymmetry": 0.0, "isotope": "61Ni", "quadrupole_coupling_size_MHz": 0.928, "highest_NQR_line_MHz": 0.464}, "Pd": {"Vzz_1e21_V_per_m2": -3.37, "asymmetry": 0.0, "isotope": "105Pd", "quadrupole_coupling_size_MHz": 53.8, "highest_NQR_line_MHz": 16.1}, "Sb": {"Vzz_1e21_V_per_m2": 12.6, "asymmetry": 0.58, "Vzz_axis": "at 72° to its shortest bond (to Ni)", "isotope": "121Sb", "quadrupole_coupling_size_MHz": 166, "highest_NQR_line_MHz": 47.0}}}, "ground_state": {"method": "r²SCAN", "program": "our DFT code", "energy_above_hull_meV_per_atom": 20, "magnetic_order": "none"}, "notes_on_the_results": {"notes": ["By Löwdin's projections, Sb's p orbital along the axis of Vzz holds 1.02 electrons, and the two across it 1.14 each on average. These counts move charge from anions to cations, so they compare only between sites with like neighbours, and to about 0.03 electron. In our tests an imbalance of under 0.2 electron followed the gradient poorly.", "At Ni and Pd, a coarser mesh of k-points may change the gradient by up to a quarter, or by 0.04 × 10²¹ V/m² where it is small."]}, "run_times": {"this_property": ["Our DFT code, r²SCAN single point with electric field gradients, 2 runs (9 atoms): 14 s (1,300 k-points) and 25 s (2,304 k-points) on 16 vCPUs (AMD EPYC).", "Our DFT code, r²SCAN single point (9 atoms, 640 k-points): 38 s on 4 vCPUs (AMD EPYC).", "Together these used 13 vCPU-minutes."]}}